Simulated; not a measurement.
{"formula": "K2CdNiF6", "space_group": "Fm-3m", "property": "magnetic ground state among collinear orders", "method": {"name": "r²SCAN+U (U = 2.4 eV on Ni)", "program": "dft", "known_error": "On oxides and halides with a U in our tests, it told rightly whether a magnet has a net moment or is an antiferromagnet in 158 of 184, missed measured ordered moments by 0.3 μB on average, and gave an order to 10 of 11 that really have none. Its competing phases and elements may have used any of our builds. Put on one zero, their energies agreed within 0.13 meV per atom in nine of ten, but about one magnetic run in fifty ended in another state."}, "notes": ["The moments are spins alone, and a site's is that within a sphere whose radius is about 0.4 of its atom's shortest bond.", "In our tests on five chlorides and bromides, the gap in r²SCAN with a U was up to 1.5 eV too narrow. We have tested no fluoride, whose gap may be several eV too narrow."], "caution": "Some of these results are doubtful; see the notes after them.", "structure": {"cell": {"a": 8.383}, "sites": [["K", "8c", 0.25, 0.25, 0.25], ["Cd", "4a", 0, 0, 0], ["Ni", "4b", 0.5, 0.5, 0.5], ["F", "24e", 0.2618, 0, 0]], "relaxed_in": "r²SCAN+U (U = 2.4 eV on Ni)", "starting_structure": "a guess, made by putting other elements into a known structure and scaling its cell"}, "values": {"magnetic_order": "antiferromagnetic", "kind_of_order_is_decided_in_this_method": true, "net_moment_μB_per_formula_unit": 0.0, "site_moments_μB": {"Ni": [1.74, -1.74]}, "list_of_orders": [{"order": "the ground state's order (spins opposed in 2/3 of the Ni–Ni pairs at 5.93 Å)", "energy_meV_per_magnetic_atom": -3.8}, {"order": "spins opposed in half of the Ni–Ni pairs at 5.93 Å", "energy_meV_per_magnetic_atom": -2.7}, {"order": "parallel spins", "energy_meV_per_magnetic_atom": 0}, {"order": "no moments", "energy_meV_per_magnetic_atom": 2857}]}, "ground_state": {"method": "r²SCAN+U", "program": "dft", "energy_above_hull_meV_per_atom": 13}, "notes_on_the_results": {"notes": ["By their coarse meshes of k-points, the list's energies can be several meV off.", "Spins are opposed in 2/3 of the Ni–Ni pairs at 5.93 Å and in none at 8.38 Å. The spins form alternating (100) layers, 4.2 Å apart.", "This is the lowest state found from four collinear starts. The list's distances and energies, per Ni, are from rougher runs with fewer k-points, on the structure relaxed from parallel spins. With the full k-points, and relaxed only where that promised a gain, this state lies 3.8 meV per Ni below parallel spins. Relaxing this order promised next to no gain, so its structure is the one to which the parallel start relaxed. In rougher runs, whose k-points may differ, another magnetic order lies only 1.1 meV per Ni above the one that is given, and has a gap in r²SCAN+U that is about 0.3 eV wider. In the list, the state at +2857 is a metal."]}}